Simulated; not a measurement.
{"subject": "A step of wet etching: the Ta–O bond of TaO(OH)₂–OTaO(OH)₂, attacked in water by HCl, with 3 further water molecules", "context": "The cluster is a free molecule that stands for one site of Ta₂O₅, with no lattice to hold it. A metal starts with at most four neighbours here, fewer than it has in many solids, and so may react far more easily than its film. Its levels include its uptake of water, which is taken to be fast, so they aren't like for like with a nonmetal's. It can take up only the case's own few waters, which it shares with any second metal, so it may still have too few. The etchant is met in hydrochloric acid and the SC-2 clean. Clusters and etchants are crossed systematically, so this needn't be a workable etch, and one step's rate isn't a film's etch rate.", "cluster_smiles": "[O]=[Ta]([OH])([OH])[O:2][Ta:1](=[O])([OH])[OH]", "etchant_smiles": "[ClH:3]", "numbered_atoms": "1 is the centre, 2 leaves it, and 3 or an atom like it attacks. Protons on N, O, S and halogens are free to move, so the names are of the starting forms.", "total_charge": 0, "method": {"search": "A learned potential (OrbMol-v2), with a correction for the solvent that we fitted to DFT, searched at random for the complexes, intermediates and saddles, with protons passing directly or by way of the other molecules. It kept only paths on which the named etchant breaks the named bond, though a water may bind the centre too, and which leave the cluster's other bonds whole. So an attack by another of the molecules, on another bond or on a capping group may be faster. It also left out structures with a further bridge to a metal, which can be much lower. Most of that search ran on a quicker network that we taught to copy the potential, which then refined the lowest. A second search tried more of the waters on each metal, and other ways of sharing them and their protons, at the minima and saddles of the likelier paths, and a third did so again at those that then seemed to decide the barrier. DFT converged those that seemed clearly lower, and ωB97M-V chose among them. B3LYP-D4 binds each of a metal's ligands about 10 kJ/mol more weakly than ωB97M-V. That, and its liking for H₃O⁺, were then allowed for in choosing those forms, the paths and the side wells. All structures are closed shells, so no path by way of radicals, or of the solid's own electrons and holes, was searched.", "structures_and_vibrations": "B3LYP-D4 in PySCF, in a C-PCM continuum of water with SMD's radii (but at least 2 Å for metals), then converged the lowest candidates, followed each saddle downhill to both its ends by relaxations in short steps, and gave the vibrations, by differences of its forces. Its basis is def2-SVP on H to F, and def2-TZVP on heavier atoms without the main groups' f functions, with diffuse functions on N, chalcogens and halogens. Every structure, vibration and energy here is from DFT or beyond. ", "energies": "Final energies are single points by PySCF, in the def2-TZVPD basis with density fitting, in SMD's continuum of water at 25 °C, with SMD18's radii for Br and I and at least 2 Å for each metal. Elements past Kr have def2's scalar-relativistic core potentials, and there is no other relativity, no spin–orbit coupling and no counterpoise correction. The second continuum is C-PCM, with 1.2 times the van der Waals radii (1.32 Å for H, and at least 2.4 Å for metals) and no surface tensions. The values in a vacuum are on the same structures. There most ions with two or more negative charges don't bind their last electrons, which only the basis holds in. CCSD(T) is a composite estimate of its basis limit in a vacuum, with ωB97M-V's solvation energy added: Hartree–Fock in quadruple zeta, MP2's correlation extrapolated from triple and quadruple zeta (both by PySCF), and Psi4's DLPNO-CCSD(T) less its local MP2 in triple zeta, with its normal cut-offs, but for a tight one on pairs and looser ones on triples. The bases are jun-cc-pV(n+d)Z for H, B to F and Al to Cl, cc-pwCVnZ for the d block, and aug-cc-pwCVnZ less its highest diffuse shell for the heavier p block, with core potentials from Cu on. The d block's outer cores and the heavier p block's d shells are correlated, and other cores are frozen. On 14 small reactions of ours, the local approximation was 0.014 eV (0.6% of their mean size) from canonical CCSD(T) on average, and at most 0.04 eV (3%), and bound every complex a little too weakly.", "charges_and_bond_orders": "Charges, Wiberg's bond orders (both in intrinsic atomic orbitals) and frontier levels are ωB97M-V's in SMD. Atoms are numbered by their lines in that point's own structure, and angles are in degrees.", "free_energies": "A free energy adds to each method's energy the zero-point and thermal terms of a rigid rotor and harmonic oscillator, with Grimme's free-rotor entropy for soft modes, at 1 mol/L. Each state is the lowest arrangement that was found for it, with no symmetry number or entropy of conformers, so values are for one bond. Changes of conformer and of hydrogen bonds, the moves of protons away from an intermediate's centre or within the reactants' and products' complexes, and a metal's uptake of water are all taken to be fast.", "barriers_and_rates": "The barrier is the largest rise in free energy along the path, from the separate reactants, their complex, or any intermediate that is reached before that rise's top. B3LYP-D4, with estimated thermal terms, judges which minima off the path are so reached. But where such a minimum seemed deep enough to raise the barrier, and its way in lay within about 30 kJ/mol of that top, ωB97M-V at 25 °C settles it for all methods. Every method's barrier is along the path that is lowest by ωB97M-V, which needn't be its own lowest. Rates are Eyring's, with no tunnelling or recrossing. The continuum is that of pure water at 25 °C at every temperature, which is a rough stand-in for a hot or concentrated bath, and its own entropy is counted in the energy. Bringing molecules together costs a gas's entropy here, so a barrier from the separate reactants probably grows too fast with temperature, by roughly 15 kJ/mol in 100 K, and these rates give no reliable activation energy."}, "known_errors": "These calculations missed their check against measurements, in every method. On 31 measured rates of molecules in water, ωB97M-V's barriers are 13 kJ/mol (17%) off on average, which is over a hundredfold in rate. It orders 49 of 53 clearly different pairs of molecules' rates rightly, but its differences are about as far off as the measured ones are large. Against 19 etch rates of Si, Ge and their compounds, each taken as one site's barrier, it's 27 kJ/mol (30%) off, and orders only 16 of 21 clear pairs rightly, so it doesn't predict selectivities. Its 22 activation energies are 30 kJ/mol (51%) too low on average. No molecule tested an oxidation, fluoride's attack on Si, or any bond of Si or Ge but Si–O, and nothing tested HfO₂, ZrO₂, a low-k film or any III–V compound but AlN. For metals, ωB97M-V's barriers are 15 kJ/mol (29%) too low on average for eight exchanges on dissolved Al and Ga. Against nine etch rates of metals' oxides they are 44 (54%) too low, and order only 8 of 14 clear pairs rightly. In our own tests, three new searches in place of the one, with an earlier and less thorough way of following them up, moved 102 barriers by 4 kJ/mol (6%) on average, 13 of them by over 10, and by at most 26. Converging and vibrating the structures again in a triple-zeta basis on every atom moved 21 smaller cases' barriers by 1.2 kJ/mol (1.4%) on average, and by at most 4. The forces leave out the grid's response. Adding it, on a finer grid, moved 34 structures' free energies by 0.3 kJ/mol on average (0.4% of a typical barrier), and by at most 3.", "separate_reactants": {"about": "The zero of every level is the cluster alone at 1 mol/L, and the etchant together with its waters at 1 mol/L, each in the continuum. That leaves out the coming together of Cl⁻ and H₃O⁺ from a dilute bath, whose free energy is +22 kJ/mol by ωB97M-V at 1 mol/L, from three waters round each. Its metal has taken up no more water there, so the other levels include any that it then binds.", "cluster": {"centre": "Ta6", "centre's_charge": 2.02, "centre's_neighbours": [{"atoms": "Ta6–O5", "group": "O(Ta), which leaves", "length_ang": 1.925, "bond_order": 0.86, "charge": -0.82, "hydrogen_bonds_accepted": 0}, {"atoms": "Ta6–O7", "group": "O", "length_ang": 1.758, "bond_order": 1.72, "charge": -0.82, "hydrogen_bonds_accepted": 0, "angle_from_the_leaving_atom": 108}, {"atoms": "Ta6–O8", "group": "OH", "length_ang": 1.923, "bond_order": 0.92, "charge": -0.82, "hydrogen_bonds_accepted": 0, "angle_from_the_leaving_atom": 110}, {"atoms": "Ta6–O9", "group": "OH", "length_ang": 1.923, "bond_order": 0.91, "charge": -0.82, "hydrogen_bonds_accepted": 0, "angle_from_the_leaving_atom": 110}], "highest_filled_eV": -11.182, "lowest_empty_eV": 0.544}, "etchant_with_its_waters": {"molecules": "Cl⁻ + H₃O⁺ + 2 H₂O", "highest_filled_eV": -9.665}}, "mechanism": "binding first: the metal takes a new group, beside its waters or in place of one, and the bond breaks afterwards", "lowest_path_found": [{"point": "the reactants' complex", "molecules": "Ta₂H₁₁O₁₀⁺ + Cl⁻", "free_energy_at_25_C_kJ_per_mol": {"ωB97M-V": -92.5, "PBE0-D3(BJ)": -70.2, "r²SCAN-D4": -84.6, "LC-ωPBE-D3(BJ)": -90.4, "ωB97M-V in C-PCM": -125.5}, "energy_without_thermal_terms_by_ωB97M-V_kJ_per_mol": -159.3, "centre": "Ta6", "centre's_charge": 1.98, "centre's_neighbours": [{"atoms": "Ta6–O5", "group": "O(Ta), which leaves", "length_ang": 1.949, "bond_order": 0.79, "charge": -0.81, "hydrogen_bonds_accepted": 0}, {"atoms": "Ta6–O7", "group": "OH", "length_ang": 1.948, "bond_order": 0.88, "charge": -0.82, "hydrogen_bonds_accepted": 0, "angle_from_the_leaving_atom": 147}, {"atoms": "Ta6–O8", "group": "O", "length_ang": 1.775, "bond_order": 1.61, "charge": -0.81, "hydrogen_bonds_accepted": 1, "angle_from_the_leaving_atom": 104}, {"atoms": "Ta6–O9", "group": "OH", "length_ang": 1.983, "bond_order": 0.74, "charge": -0.82, "hydrogen_bonds_accepted": 1, "angle_from_the_leaving_atom": 88}, {"atoms": "Ta6–O12", "group": "OH₂", "length_ang": 2.187, "bond_order": 0.38, "charge": -0.7, "hydrogen_bonds_accepted": 0, "angle_from_the_leaving_atom": 79}]}, {"point": "saddle 1", "what": "Between the two ends of its descents, Ta6–Cl10 forms.", "unstable_mode_per_cm": "68i", "that_mode_mostly_changes": ["Ta6–Cl10"], "free_energy_at_25_C_kJ_per_mol": {"ωB97M-V": -57.1, "PBE0-D3(BJ)": -31.0, "r²SCAN-D4": -47.1, "LC-ωPBE-D3(BJ)": -54.7, "ωB97M-V in C-PCM": -84.3}, "energy_without_thermal_terms_by_ωB97M-V_kJ_per_mol": -129.0, "centre": "Ta6", "centre's_charge": 1.94, "centre's_neighbours": [{"atoms": "Ta6–O5", "group": "OH(Ta), which leaves", "length_ang": 2.088, "bond_order": 0.51, "charge": -0.81, "hydrogen_bonds_accepted": 0}, {"atoms": "Ta6–O7", "group": "OH", "length_ang": 1.949, "bond_order": 0.87, "charge": -0.82, "hydrogen_bonds_accepted": 0, "angle_from_the_leaving_atom": 152}, {"atoms": "Ta6–O8", "group": "OH", "length_ang": 1.938, "bond_order": 0.9, "charge": -0.82, "hydrogen_bonds_accepted": 0, "angle_from_the_leaving_atom": 92}, {"atoms": "Ta6–O9", "group": "O", "length_ang": 1.749, "bond_order": 1.79, "charge": -0.75, "hydrogen_bonds_accepted": 0, "angle_from_the_leaving_atom": 101}, {"atoms": "Ta6–Cl10", "group": "Cl", "length_ang": 3.596, "bond_order": 0.06, "charge": -0.74, "hydrogen_bonds_accepted": 3, "angle_from_the_leaving_atom": 85}, {"atoms": "Ta6–O12", "group": "OH₂", "length_ang": 2.212, "bond_order": 0.36, "charge": -0.7, "hydrogen_bonds_accepted": 0, "angle_from_the_leaving_atom": 76}]}, {"point": "intermediate 1", "what": "an intermediate with the bond whole, and a new group other than water on the metal", "molecules": "Ta₂H₁₁O₁₀Cl", "free_energy_at_25_C_kJ_per_mol": {"ωB97M-V": -91.2, "PBE0-D3(BJ)": -59.9, "r²SCAN-D4": -77.5, "LC-ωPBE-D3(BJ)": -89.9, "ωB97M-V in C-PCM": -133.6}, "energy_without_thermal_terms_by_ωB97M-V_kJ_per_mol": -162.0, "centre": "Ta6", "centre's_charge": 1.83, "centre's_neighbours": [{"atoms": "Ta6–O5", "group": "OH(Ta), which leaves", "length_ang": 2.131, "bond_order": 0.46, "charge": -0.81, "hydrogen_bonds_accepted": 0}, {"atoms": "Ta6–O7", "group": "OH", "length_ang": 1.939, "bond_order": 0.91, "charge": -0.8, "hydrogen_bonds_accepted": 0, "angle_from_the_leaving_atom": 161}, {"atoms": "Ta6–O8", "group": "OH", "length_ang": 1.978, "bond_order": 0.76, "charge": -0.81, "hydrogen_bonds_accepted": 1, "angle_from_the_leaving_atom": 86}, {"atoms": "Ta6–O9", "group": "O", "length_ang": 1.777, "bond_order": 1.63, "charge": -0.75, "hydrogen_bonds_accepted": 1, "angle_from_the_leaving_atom": 97}, {"atoms": "Ta6–Cl10", "group": "Cl", "length_ang": 2.495, "bond_order": 0.6, "charge": -0.56, "hydrogen_bonds_accepted": 0, "angle_from_the_leaving_atom": 80}, {"atoms": "Ta6–O12", "group": "OH₂", "length_ang": 2.391, "bond_order": 0.21, "charge": -0.73, "hydrogen_bonds_accepted": 0, "angle_from_the_leaving_atom": 80}]}, {"point": "held point 1", "what": "No lower saddle was found for this part, in which Ta6–O5 breaks. In its place this is the structure relaxed with O5–Ta6 held apart, from which DFT falls to the bonded side when it's let go.", "force_left_on_that_bond_eV_per_ang": 0.08, "free_energy_at_25_C_kJ_per_mol": {"ωB97M-V": -56.0, "PBE0-D3(BJ)": -34.0, "r²SCAN-D4": -47.3, "LC-ωPBE-D3(BJ)": -57.7, "ωB97M-V in C-PCM": -89.3}, "energy_without_thermal_terms_by_ωB97M-V_kJ_per_mol": -115.5, "centre": "Ta6", "centre's_charge": 1.86, "centre's_neighbours": [{"atoms": "Ta6–O5", "group": "OH(Ta), which leaves", "length_ang": 3.737, "bond_order": 0, "charge": -0.79, "hydrogen_bonds_accepted": 0}, {"atoms": "Ta6–O7", "group": "OH", "length_ang": 2.002, "bond_order": 0.69, "charge": -0.82, "hydrogen_bonds_accepted": 1, "angle_from_the_leaving_atom": 83}, {"atoms": "Ta6–O8", "group": "OH", "length_ang": 2.028, "bond_order": 0.65, "charge": -0.84, "hydrogen_bonds_accepted": 1, "angle_from_the_leaving_atom": 70}, {"atoms": "Ta6–O9", "group": "O", "length_ang": 1.76, "bond_order": 1.73, "charge": -0.79, "hydrogen_bonds_accepted": 0, "angle_from_the_leaving_atom": 172}, {"atoms": "Ta6–Cl10", "group": "Cl", "length_ang": 2.488, "bond_order": 0.61, "charge": -0.57, "hydrogen_bonds_accepted": 0, "angle_from_the_leaving_atom": 72}, {"atoms": "Ta6–O12", "group": "OH", "length_ang": 1.949, "bond_order": 0.88, "charge": -0.83, "hydrogen_bonds_accepted": 0, "angle_from_the_leaving_atom": 75}], "other_imaginary_modes_counted_as_real_per_cm": ["11i"]}, {"point": "the products' complex", "molecules": "TaH₈O₆⁺ + TaH₃O₄Cl⁻", "free_energy_at_25_C_kJ_per_mol": {"ωB97M-V": -67.6, "PBE0-D3(BJ)": -48.4, "r²SCAN-D4": -61.1, "LC-ωPBE-D3(BJ)": -68.8, "ωB97M-V in C-PCM": -107.9}, "energy_without_thermal_terms_by_ωB97M-V_kJ_per_mol": -131.0, "centre": "Ta6", "centre's_charge": 1.89, "centre's_neighbours": [{"atoms": "Ta6–O5", "group": "OH₂(Ta), which leaves", "length_ang": 4.009, "bond_order": 0, "charge": -0.72, "hydrogen_bonds_accepted": 0}, {"atoms": "Ta6–O7", "group": "OH", "length_ang": 2.014, "bond_order": 0.68, "charge": -0.84, "hydrogen_bonds_accepted": 1}, {"atoms": "Ta6–O8", "group": "OH", "length_ang": 1.98, "bond_order": 0.75, "charge": -0.8, "hydrogen_bonds_accepted": 1}, {"atoms": "Ta6–O9", "group": "O", "length_ang": 1.775, "bond_order": 1.61, "charge": -0.77, "hydrogen_bonds_accepted": 1}, {"atoms": "Ta6–Cl10", "group": "Cl", "length_ang": 2.49, "bond_order": 0.61, "charge": -0.56, "hydrogen_bonds_accepted": 0}, {"atoms": "Ta6–O12", "group": "OH", "length_ang": 1.944, "bond_order": 0.89, "charge": -0.82, "hydrogen_bonds_accepted": 0}]}], "barrier": {"at_25_C_kJ_per_mol": {"ωB97M-V": 64.0, "PBE0-D3(BJ)": 58.3, "r²SCAN-D4": 61.4, "LC-ωPBE-D3(BJ)": 66.1, "ωB97M-V in C-PCM": 94.6}, "range_over_the_methods_kJ_per_mol": 36.3, "that_range_as_percent_of_ωB97M-V's_barrier": 57, "by_ωB97M-V_it_runs": "from intermediate 2, a side well that is reached more easily than that top, to held point 1", "its_parts_by_ωB97M-V_kJ_per_mol": {"energy_in_a_vacuum": 158.0, "the_continuum": -93.0, "zero_point_energy": -0.3, "thermal_enthalpy": -1.9, "minus_T_times_entropy": 1.2}, "the_same_rise_by_the_structures'_B3LYP-D4_kJ_per_mol": 56.6}, "rates": [{"celsius": 25, "barrier_by_ωB97M-V_kJ_per_mol": 64.0, "log10_of_the_rate_per_second_with_1_mol_per_L_of_etchant_with_its_parts_together": {"ωB97M-V": 1.6, "PBE0-D3(BJ)": 2.6, "r²SCAN-D4": 2.0, "LC-ωPBE-D3(BJ)": 1.2, "ωB97M-V in C-PCM": -3.8}}, {"celsius": 80, "barrier_by_ωB97M-V_kJ_per_mol": 64.6, "log10_of_the_rate_per_second_with_1_mol_per_L_of_etchant_with_its_parts_together": {"ωB97M-V": 3.3, "PBE0-D3(BJ)": 4.0, "r²SCAN-D4": 3.5, "LC-ωPBE-D3(BJ)": 2.8, "ωB97M-V in C-PCM": -1.4}}], "other_minima": [{"point": "intermediate 2", "what": "an intermediate with the bond whole, and a new group other than water on the metal", "molecules": "Ta₂H₁₁O₁₀Cl", "free_energy_at_25_C_kJ_per_mol": {"ωB97M-V": -120.0, "PBE0-D3(BJ)": -89.4, "r²SCAN-D4": -108.6, "LC-ωPBE-D3(BJ)": -120.9, "ωB97M-V in C-PCM": -179.0}, "energy_without_thermal_terms_by_ωB97M-V_kJ_per_mol": -180.5, "centre": "Ta6", "centre's_charge": 1.89, "centre's_neighbours": [{"atoms": "Ta6–O5", "group": "O(Ta), which leaves", "length_ang": 1.885, "bond_order": 1.01, "charge": -0.78, "hydrogen_bonds_accepted": 0}, {"atoms": "Ta6–O7", "group": "OH", "length_ang": 1.928, "bond_order": 0.93, "charge": -0.79, "hydrogen_bonds_accepted": 0, "angle_from_the_leaving_atom": 101}, {"atoms": "Ta6–O8", "group": "OH", "length_ang": 1.926, "bond_order": 0.94, "charge": -0.78, "hydrogen_bonds_accepted": 0, "angle_from_the_leaving_atom": 99}, {"atoms": "Ta6–O9", "group": "OH₂", "length_ang": 2.252, "bond_order": 0.32, "charge": -0.73, "hydrogen_bonds_accepted": 0, "angle_from_the_leaving_atom": 82}, {"atoms": "Ta6–Cl10", "group": "Cl", "length_ang": 2.535, "bond_order": 0.55, "charge": -0.6, "hydrogen_bonds_accepted": 0, "angle_from_the_leaving_atom": 162}, {"atoms": "Ta6–O12", "group": "OH", "length_ang": 1.99, "bond_order": 0.75, "charge": -0.81, "hydrogen_bonds_accepted": 1, "angle_from_the_leaving_atom": 91}]}], "ways_into_side_wells": [{"from": "the reactants' complex", "to": "intermediate 2", "point": "saddle 2", "what": "Between the two ends of its descents, Ta6–Cl10 forms.", "unstable_mode_per_cm": "42i", "that_mode_mostly_changes": ["Ta6–Cl10"], "free_energy_at_25_C_kJ_per_mol": {"ωB97M-V": -80.6, "PBE0-D3(BJ)": -55.4, "r²SCAN-D4": -69.1, "LC-ωPBE-D3(BJ)": -77.8, "ωB97M-V in C-PCM": -123.1}, "energy_without_thermal_terms_by_ωB97M-V_kJ_per_mol": -149.3, "centre": "Ta6", "centre's_charge": 1.92, "centre's_neighbours": [{"atoms": "Ta6–O5", "group": "O(Ta), which leaves", "length_ang": 1.972, "bond_order": 0.72, "charge": -0.81, "hydrogen_bonds_accepted": 0}, {"atoms": "Ta6–O7", "group": "OH₂", "length_ang": 2.251, "bond_order": 0.33, "charge": -0.7, "hydrogen_bonds_accepted": 0, "angle_from_the_leaving_atom": 81}, {"atoms": "Ta6–O8", "group": "O", "length_ang": 1.757, "bond_order": 1.74, "charge": -0.78, "hydrogen_bonds_accepted": 0, "angle_from_the_leaving_atom": 108}, {"atoms": "Ta6–O9", "group": "OH", "length_ang": 1.979, "bond_order": 0.75, "charge": -0.81, "hydrogen_bonds_accepted": 1, "angle_from_the_leaving_atom": 88}, {"atoms": "Ta6–Cl10", "group": "Cl", "length_ang": 3.442, "bond_order": 0.07, "charge": -0.74, "hydrogen_bonds_accepted": 2, "angle_from_the_leaving_atom": 78}, {"atoms": "Ta6–O12", "group": "OH", "length_ang": 1.953, "bond_order": 0.85, "charge": -0.84, "hydrogen_bonds_accepted": 0, "angle_from_the_leaving_atom": 145}]}], "net_reaction": {"about": "That bond's reaction with the neutral reagent, between separate molecules in the continuum with no explicit water, each at 1 mol/L but for water, which is pure. Against eight measured equilibria, ωB97M-V's net reactions are 28 kJ/mol (109%) too favourable for the four in which HF replaces a borate's OH, and 6 (47%) off on average for the rest.", "smiles": "Cl + [O]=[Ta]([OH])([OH])[O][Ta](=[O])([OH])[OH] >> [O]=[Ta]([OH])([OH])[Cl] + [O]=[Ta]([OH])([OH])[OH]", "free_energy_at_25_C_kJ_per_mol": {"ωB97M-V": -10.1, "PBE0-D3(BJ)": -14.3, "r²SCAN-D4": -13.2, "LC-ωPBE-D3(BJ)": -6.6, "CCSD(T)": -5.7, "ωB97M-V in C-PCM": -8.8}, "energy_without_thermal_terms_by_ωB97M-V_kJ_per_mol": -4.9}, "other_saddles_or_held_points": {"about": "These are the structures' own B3LYP-D4 energies, with no thermal terms, above the reactants' complex. None is on the paths above.", "list": [{"between": ["intermediate 2", "intermediate 1"], "is_a_saddle": true, "energy_kJ_per_mol": 54.3, "changing_bonds_ang": ["O–H 1.57", "O–H 1.29", "O–H 1.02", "O–H 1.15"]}]}, "starts_in_the_search": 10164, "doubts": ["Some of these results are doubtful; see the notes after them."], "series": ["MO(OH)₂–OMO(OH)₂, in which what changes is the element M", "TaO(OH)₂–OTaO(OH)₂ with each etchant"], "structures_ang": {"the separate cluster": ["O -0.142 1.440 -2.378", "Ta -0.532 1.682 -0.681", "O -2.404 2.093 -0.513", "O 0.510 3.146 0.005", "O -0.118 0.062 0.274", "Ta 0.558 -1.716 0.570", "O 1.246 -2.305 -0.937", "O -0.866 -2.887 1.118", "O 1.922 -1.690 1.924", "H -3.028 2.115 -1.255", "H 1.171 3.635 -0.509", "H -1.169 -3.655 0.610", "H 2.852 -1.922 1.772"], "the reactants' complex": ["O 0.528 -2.762 -0.575", "Ta 0.979 -1.351 0.604", "O 1.735 -0.113 -1.104", "O 1.468 0.467 1.831", "O -0.613 -0.309 0.297", "Ta -1.236 1.414 -0.370", "O -2.718 2.667 -0.544", "O -0.092 1.816 -1.667", "O -0.426 2.241 1.240", "Cl -1.909 -2.647 -2.391", "O 0.455 -2.225 2.235", "O -2.648 0.067 -1.359", "O 2.883 -1.682 0.769", "H 1.182 0.647 -1.437", "H 0.860 1.252 1.706", "H 3.658 -1.132 0.590", "H -0.282 3.199 1.278", "H -2.385 -0.847 -1.698", "H -3.587 2.588 -0.122", "H 0.679 -1.911 3.125", "H 2.666 0.159 -1.139", "H 2.381 0.793 1.874", "H -0.271 -2.769 -1.176", "H -3.308 0.438 -1.967"], "saddle 1": ["O -0.161 2.549 -1.578", "Ta -0.972 1.615 -0.112", "O -2.715 2.387 -0.329", "O -1.357 -0.056 -1.059", "O 0.956 0.646 0.227", "Ta 1.913 -1.193 -0.019", "O 2.026 -2.996 -0.751", "O 1.630 -1.666 1.838", "O 3.594 -0.708 -0.047", "Cl -1.288 -2.589 0.837", "O -1.617 0.322 1.587", "O 1.023 -0.784 -2.002", "O -0.456 2.765 1.340", "H -3.414 2.044 -0.907", "H -1.551 -0.669 1.478", "H 0.072 -0.493 -1.920", "H -1.314 0.530 2.486", "H 1.517 1.233 0.764", "H 1.242 -3.508 -1.006", "H 0.745 -2.048 2.005", "H -0.210 2.614 2.264", "H 1.048 -1.523 -2.633", "H 0.770 2.460 -1.835", "H -1.480 -0.933 -0.629"], "intermediate 1": ["O -0.046 -1.452 -1.714", "Ta -1.130 -1.712 -0.152", "O -0.134 -3.196 0.559", "O -2.524 -2.765 -0.973", "O 0.174 -0.155 0.600", "Ta 0.834 1.703 -0.209", "O 1.833 3.346 -0.458", "O 1.678 0.626 -1.638", "O -0.663 2.090 -1.085", "Cl 0.146 2.464 2.064", "O -2.299 0.030 -0.983", "O 2.815 1.013 0.939", "O -2.091 -1.306 1.496", "H -0.335 -3.603 1.416", "H 2.574 0.289 -1.483", "H 2.781 0.135 1.354", "H -3.091 0.267 -0.474", "H 0.107 -0.111 1.567", "H 2.685 3.547 -0.042", "H -1.753 0.871 -1.071", "H -2.121 -0.499 2.028", "H 3.199 1.605 1.606", "H 0.629 -0.742 -1.847", "H -3.269 -2.446 -1.502"], "held point 1": ["O 0.384 0.352 -3.296", "Ta 0.575 0.649 -1.406", "O -1.209 1.159 -1.042", "O 1.391 2.398 -1.509", "O 0.492 -1.199 -0.877", "Ta -2.001 -1.224 1.907", "O -2.415 0.616 1.234", "O -0.275 -0.359 2.527", "O -3.060 -1.433 3.298", "Cl -0.657 -3.313 2.045", "O 2.788 0.072 -1.499", "O -2.943 -1.975 0.376", "O 1.075 0.902 0.734", "H -1.703 0.977 -0.185", "H 0.322 -0.879 3.086", "H 0.553 0.396 1.451", "H 3.396 0.638 -2.002", "H -2.285 1.356 1.847", "H 1.205 1.809 1.050", "H 3.002 -0.847 -1.732", "H 1.054 -1.726 -0.292", "H -2.536 -2.052 -0.501", "H 0.578 0.994 -3.996", "H 2.268 2.687 -1.216"], "the products' complex": ["O 1.464 -2.212 2.565", "Ta 0.840 -1.899 0.766", "O 0.130 -3.654 0.390", "O 2.510 -2.233 -0.150", "O 0.214 -1.236 -1.271", "Ta -1.193 2.402 -0.346", "O -0.890 1.063 -1.820", "O -2.309 0.987 0.474", "O 0.180 2.325 0.776", "Cl -0.295 3.966 -2.063", "O -0.757 -1.019 1.250", "O -2.314 3.872 0.256", "O 1.671 0.168 0.862", "H -0.788 -3.900 0.581", "H -3.114 0.686 0.023", "H 1.094 0.993 0.832", "H -1.359 -0.277 0.969", "H 0.841 -1.395 -1.994", "H -0.538 1.372 -2.667", "H 2.481 0.363 0.364", "H -0.229 -0.344 -1.456", "H -2.969 4.339 -0.283", "H 2.320 -2.626 2.757", "H 3.009 -1.742 -0.817"], "intermediate 2": ["O 1.586 1.121 0.737", "Ta 1.624 -0.991 -0.111", "O 1.599 -2.805 -0.748", "O 2.203 -1.470 1.663", "O -0.309 -0.898 0.370", "Ta -1.927 0.051 0.557", "O -2.407 -0.421 2.364", "O -3.122 -1.242 -0.224", "O -1.443 0.675 -1.552", "Cl -3.814 1.701 0.182", "O 3.431 -0.478 -0.654", "O -0.952 1.701 1.093", "O 0.996 -0.099 -1.808", "H -1.585 1.604 -1.792", "H -1.300 2.603 1.081", "H 1.597 0.379 -2.397", "H -0.474 0.449 -1.764", "H -3.971 -1.211 -0.685", "H -2.011 0.008 3.138", "H 3.672 0.161 -1.339", "H 1.348 -3.078 -1.644", "H 2.547 -1.017 2.444", "H 2.051 1.780 0.197", "H 0.661 1.477 0.894"], "saddle 2": ["O 0.194 -2.689 -1.269", "Ta 1.028 -0.960 -1.163", "O 1.674 1.178 -1.169", "O -0.890 -0.018 -1.846", "O 0.357 -0.433 0.535", "Ta -0.259 0.802 1.944", "O -1.545 -0.976 2.444", "O 0.836 0.672 3.311", "O 0.462 2.296 0.866", "Cl -3.147 0.219 0.163", "O 2.786 -1.506 -0.606", "O -1.800 1.773 2.649", "O 1.448 -0.812 -3.040", "H 1.642 1.676 -2.000", "H -1.656 0.042 -1.209", "H 1.341 -0.131 -3.719", "H 0.827 3.087 1.292", "H -2.605 1.809 2.105", "H -1.117 -1.840 2.313", "H 3.043 -1.628 0.321", "H 1.263 1.743 -0.448", "H -1.247 -0.284 -2.708", "H -0.341 -3.081 -0.562", "H -2.294 -0.939 1.795"]}, "notes_on_the_results": {"doubts": ["The highest point of the climb is held point 1, and no saddle, so the barrier is only a rough one."]}, "run_times": ["search by a learned potential (OrbMol-v2) plus a model of solvation (24 atoms): 686 s on 32 vCPUs (AMD EPYC).", "convergence of saddles, with the descents to their ends, by B3LYP-D4 in C-PCM water, in PySCF, 8 runs (24 atoms): 619 to 1,342 s each on 16 vCPUs (AMD EPYC).", "relaxation of the lowest candidates by B3LYP-D4 in C-PCM water, in PySCF, 5 runs (24 atoms): 616 to 801 s each on 16 vCPUs (AMD EPYC).", "search by a learned potential (OrbMol-v2) plus a model of solvation, 6 runs (11 to 24 atoms): 124 to 1,665 s each on 16 vCPUs (AMD EPYC, Intel Xeon).", "vibrations by B3LYP-D4 in C-PCM water, in PySCF, 10 runs (24 atoms): 636 to 1,291 s each on 32 vCPUs (AMD EPYC, Intel Xeon).", "def2-TZVPD single points in PySCF, in four functionals in SMD water, and in ωB97M-V also in C-PCM and a vacuum, 13 runs (24 atoms): 669 to 1,049 s each on 8 vCPUs (AMD EPYC, Intel Xeon).", "relaxation of the lowest candidates by B3LYP-D4 in C-PCM water, in PySCF (13 atoms): 449 s on 8 vCPUs (AMD EPYC).", "vibrations by B3LYP-D4 in C-PCM water, in PySCF (13 atoms): 232 s on 16 vCPUs (AMD EPYC).", "relaxation of the lowest candidates by B3LYP-D4 in C-PCM water, in PySCF, 4 runs (2 to 11 atoms): 16 to 324 s each on 4 vCPUs (AMD EPYC).", "vibrations by B3LYP-D4 in C-PCM water, in PySCF, 4 runs (2 to 11 atoms): 7 to 170 s each on 4 vCPUs (AMD EPYC).", "search by a learned potential (OrbMol-v2) plus a model of solvation, 3 runs (2 to 8 atoms): 9 to 170 s each on 4 vCPUs (AMD EPYC).", "def2-TZVPD single points in PySCF, in four functionals in SMD water, and in ωB97M-V also in C-PCM and a vacuum, 5 runs (2 to 13 atoms): 9 to 359 s each on 4 vCPUs (AMD EPYC)."]}